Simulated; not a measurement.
{"formula": "Mg5Rh4Ir", "space_group": "P4/mmm", "property": "optical response and colour of a metal", "method": {"name": "r²SCAN", "program": "dft", "known_error": "In our tests on 21 metals, its reflectance near 633 nm missed the measured one by 4 percentage points in the median, but by 19 to 28 in copper, TiN and AuAl₂, and in an earlier test by 38 in VN."}, "notes": ["The spectrum is that of independent particles, without local fields or spin–orbit coupling. The free electrons' damping isn't calculated, but taken as 0.1 eV. The transitions between bands are smeared by 0.1 eV, and their lifetimes, which would smooth peaks and dips, are left out.", "A reflectance is a flat surface's at normal incidence, and the colour is that of its mirror reflection in daylight. They and ε are means over polarisations. The film is free-standing and has that mean ε, and the sunlight is AM1.5G. The sphere is far smaller than the wavelength, and a value for a range is a mean over photon energy.", "The lowest plasmon is taken as the first energy at which ε₁ rises through zero with an ε₂ under 2, or under 5 if that zero is sharp. The strongest peak of energy loss can lie far higher. Over 8 eV ε₁ often grazes zero, so the plasmon can be many eV wide, and another zero could have counted. Its energy hasn't been tested against measurement."], "structure": {"cell": {"a": 3.089, "c": 15.463}, "sites": [["Mg", "1a", 0, 0, 0], ["Mg", "2g", 0, 0, 0.1999], ["Mg", "2g", 0, 0, 0.3997], ["Rh", "2h", 0.5, 0.5, 0.1003], ["Rh", "2h", 0.5, 0.5, 0.2996], ["Ir", "1d", 0.5, 0.5, 0.5]], "relaxed_in": "r²SCAN", "starting_structure": "a calculated one from the Alexandria database"}, "values": {"unscreened_plasma_energy_of_free_electrons_eV": 7.1, "least_unscreened_plasma_energy_over_polarisations_eV": 6.68, "polarisation_of_plasmon_and_onset": "none, as they are those of the mean ε", "lowest_plasmon_eV": 15.39, "interband_onset_eV": null, "reflectance_percent": {"450 nm": 50, "550 nm": 52, "633 nm": 57, "650 nm": 60}, "permittivity_at_633_nm": {"ε1": -5.6, "ε2": 8.8}, "interband_ε2": {"0.5 eV": 38, "0.75 eV": 19, "1 eV": 9.6, "1.25 eV": 7.2, "1.5 eV": 7.8, "2 eV": 8.5, "3 eV": 8.5, "5 eV": 5.8}, "plasmonic_quality_−ε1/ε2_at_633_nm": 0.64, "colour_CIELAB": {"L*": 78, "a*": 2, "b*": 3, "C*": 4}, "sunlight_absorbed_by_an_opaque_piece_percent": 29, "daylight_through_a_10_nm_film_percent": 39, "width_of_hyperbolic_range_eV": 0.0, "absorption_of_a_small_sphere_in_water_um2_per_um3": {"400 to 700 nm": 27, "700 to 1350 nm": 4.4}, "mean_interband_ε2_from_800_to_2500_nm": 14}, "ground_state": {"method": "r²SCAN", "program": "dft", "energy_above_hull_meV_per_atom": 20, "magnetic_order": "none"}, "notes_on_the_results": {"notes": ["The free electrons' plasma energy is 7.10 eV (7.3 across c and 6.7 along c). The mean ε₁ first rises through zero at 4.59 eV, but with an ε₂ of 4.6 that is too damped to count as a plasmon. With such a loss a zero counts only if its width is under a fifth of its energy, and this one's width is 1.92 eV. The lowest zero that is sharp, or has little loss, is the plasmon at 15.39 eV.", "Up to 8 eV, the mean ε₂ of the transitions between bands has local peaks of 9.8 at 2.3 eV and 5.9 at 5.1 eV. It is already over 1 at 0.3 eV, the lowest energy that is looked at, so no onset is given. A clear window, in which it stays under 1 just above the plasmon, is looked for only where the plasmon lies under 5 eV.", "Between 0.5 and 5 eV, a small sphere of it in water absorbs with its most prominent peak at 4.36 eV, where its cross-section for each volume is 80 μm² per μm³ and ε is −1.4 + 4.8i. The sphere's plasmon needs ε₁ near −3.5 and a small ε₂.", "From 4.92 eV to 5.12 eV, ε₁ is negative for one polarisation and positive for another. But to count as hyperbolic it has to be larger in size than ε₂ in both, and no such range is 0.05 eV wide. Within that stretch it comes nearest at 4.98 eV, where ε is −0.13 + 5.8i across c and 0.13 + 5.8i along c."]}, "run_times": {"this_property": ["r²SCAN single point with independent-particle optics (10 atoms, 392 k-points, 141 bands, k·p interpolation between the k-points): 1.7 min on 4 vCPUs (AMD EPYC)."]}}